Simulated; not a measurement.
{"formula": "Sr2SiO4", "space_group": "P2_1/m", "property": "refractive index and optical absorption", "method": {"name": "r²SCAN by independent particles, moved to HSE06's gap, without excitons, local fields, phonons or spin–orbit coupling", "program": "dft", "known_error": "In our tests on 54 crystals with direct gaps over 1.2 eV, it missed the refractive index measured below the gap by 3% on average, while Abbe numbers were about a quarter too high, and absorption near the edge was often only half the measured."}, "notes": ["The remaining notes are on the crystal's structure and ground state.", "The gap in r²SCAN is typically 20 to 30% too narrow, by our tests."], "caution": "The crystal's structure or ground state is in some doubt; see the notes after the results.", "values": {"refractive_index_at_long_wavelengths": 1.72, "electronic_permittivity": 2.97, "refractive_index_at_589_nm": 1.74, "refractive_index_at_589_nm_by_polarisation": {"along b": 1.73, "at 47° from c": 1.74, "at 31° from a": 1.75}, "birefringence_at_long_wavelengths": 0.022, "birefringence_at_589_nm": 0.022, "abbe_number": 58, "onset_of_direct_absorption_at_1_per_μm_eV": 6.75, "onset_above_band_gap_eV": 0.83, "onset_of_direct_absorption_at_10_per_μm_eV": 7.34, "direct_absorption_at_589_nm_per_μm": 0, "efficiency_of_an_ideal_solar_cell_0.5_μm_thick_by_direct_absorption_percent": 0.0}, "measured": ["Measured on Sr2SiO4 (phase not stated): refractive index 1.727 (at 589 nm, least principal value).", "Measured on Sr2SiO4 (phase not stated): refractive index 1.7275 (at 589 nm, least principal value).", "Measured on Sr2SiO4 (monoclinic, P21/c): refractive index 1.732 (at 589 nm, middle principal value).", "Measured on Sr2SiO4 (P21/c): refractive index 1.732 (at 589 nm, middle principal value, immersion).", "Measured on Sr2SiO4 (phase not stated): refractive index 1.727 (at 656.3 nm, middle principal value)."], "structure": {"cell": {"a": 5.193, "b": 5.738, "c": 6.986, "beta": 105.86}, "sites": [["Sr", "2e", 0.1115, 0.25, 0.1089], ["Sr", "2e", 0.7939, 0.25, 0.502], ["Si", "2e", 0.3655, 0.25, 0.7322], ["O", "2e", 0.3041, 0.25, 0.4838], ["O", "2e", 0.687, 0.25, 0.8239], ["O", "4f", 0.2063, 0.0237, 0.784]], "relaxed_in": "r²SCAN", "starting_structure": "a calculated one from the Alexandria database"}, "ground_state": {"method": "r²SCAN", "program": "dft", "energy_above_hull_meV_per_atom": 97, "magnetic_order": "none"}, "notes_on_the_results": {"notes": ["Every transition is moved up by 0.96 eV, which makes the least direct gap 6.25 eV, as in HSE06. The band gap in HSE06 is 5.92 eV, and without phonons nothing is absorbed between the two.", "The transition across r²SCAN's least direct gap, at Γ, is forbidden or nearly so: its Kane energy 2|p|²/m is under 0.01 eV. The first transition at that point whose mean Kane energy is 1 eV or more lies 0.49 eV higher.", "Direct absorption that is under 1 per μm, but can still matter in a thick piece, begins at the least direct gap of 6.25 eV.", "Some polarisation reaches 1 per μm at 6.71 eV, and at 7.01 eV all of them do, a spread of 0.30 eV. The first polarisation lies along b and the last perpendicular to the bc plane, 90° apart.", "Up to 13 eV, the mean ε₂, smoothed by 0.1 eV, has peaks of 3.0 at 8.4 eV, 3.4 at 9.5 eV and 3.3 at 10.9 eV.", "The onsets share the error of HSE06's gap. In our tests on crystals other than halides to which it gave 4 to 6 eV, HSE06 missed 14 measured band gaps by 0.4 eV on average, nearly always too narrow, and 28 edges of absorption by as much, either way.", "The remaining notes are on the crystal's structure and ground state.", "The crystal lies 97 meV per atom above another structure of this formula, one from the Materials Project in space group P2_1/c."]}, "run_times": {"this_property": ["HSE06 single point with band energies (14 atoms, 24 k-points, bands at 4 k-points): 11 s on 16 vCPUs (AMD EPYC).", "r²SCAN single point with independent-particle optics (14 atoms, 90 k-points, 45-point k-mesh for the optics, 111 bands, k·p interpolation between the k-points): 54 s on 4 vCPUs (AMD EPYC).", "r²SCAN single point with independent-particle optics (14 atoms, 90 k-points, 1 k-point for the optics, 48 empty bands): 20 s on 4 vCPUs (AMD EPYC).", "Together these used 7.9 vCPU-minutes."]}}